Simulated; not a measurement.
{"formula": "Mg2AgAl", "space_group": "Amm2", "property": "electric field gradients and quadrupole couplings", "method": {"name": "r²SCAN", "program": "dft", "known_error": "In our tests on 74 crystals, 83 quadrupole couplings of various elements lay typically 10% from the measured ones, and within 25% four times in five, though small ones can be far off."}, "notes": ["The gradients are for atoms at rest. Vzz is the tensor's principal value of largest size. A coupling is the size of eQVzz/h, for the isotope's tabulated quadrupole moment Q (Stone, IAEA, INDC(NDS)-0833, 2021). A site's number counts its element's sites in the structure's order."], "caution": "Some of these results are doubtful; see the notes after them.", "values": {"sites": {"Mg1": {"Vzz_1e21_V_per_m2": -0.3, "asymmetry": 0.44, "isotope": "25Mg", "quadrupole_coupling_size_MHz": 1.45, "highest_NQR_line_MHz": 0.419}, "Mg2": {"Vzz_1e21_V_per_m2": 0.12, "asymmetry": 0.84, "isotope": "25Mg", "quadrupole_coupling_size_MHz": 0.569, "highest_NQR_line_MHz": 0.154}, "Ag": {"Vzz_1e21_V_per_m2": 3.87, "asymmetry": 0.95}, "Al": {"Vzz_1e21_V_per_m2": 2.17, "asymmetry": 0.27, "Vzz_axis": "along b", "isotope": "27Al", "quadrupole_coupling_size_MHz": 7.7, "highest_NQR_line_MHz": 2.28}}}, "structure": {"cell": {"a": 4.497, "b": 3.131, "c": 10.76}, "sites": [["Mg", "2a", 0, 0, 0], ["Mg", "2b", 0.5, 0, 0.334], ["Ag", "2a", 0, 0, 0.7345], ["Al", "2b", 0.5, 0, 0.6015]], "relaxed_in": "r²SCAN", "starting_structure": "a calculated one from the Alexandria database"}, "ground_state": {"method": "r²SCAN", "program": "dft", "energy_above_hull_meV_per_atom": 43, "magnetic_order": "none"}, "notes_on_the_results": {"notes": ["By Löwdin's projections, Al's p orbital along the axis of Vzz holds 0.86 electrons, and the two across it 1.19 each on average. These counts move charge from anions to cations, so they compare only between sites with like neighbours, and to about 0.03 electron. In our tests such counts followed large changes of a gradient, but not always those of about 10%.", "At Mg1, Mg2 and Ag, a coarser mesh of k-points may change the gradient by up to a quarter, or by 0.04 × 10²¹ V/m² where it is small.", "Where the asymmetry is near 1, Vzz's sign and axis say little.", "The remaining notes are on the crystal's structure and ground state.", "Another structure of this formula, one from Alexandria in space group Cmcm, lies 27 meV per atom below the crystal."]}, "run_times": {"this_property": ["r²SCAN single point with electric field gradients, 2 runs (4 atoms): 8 s (5,346 k-points) and 23 s (13,824 k-points) on 16 vCPUs (AMD EPYC).", "r²SCAN single point (4 atoms, 3,000 k-points): 29 s on 4 vCPUs (AMD EPYC).", "Together these used 10 vCPU-minutes."]}}